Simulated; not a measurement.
{"formula": "C3H8INO2", "space_group": "P2_1/c", "property": "relaxed structure and formation energy", "method": {"name": "r²SCAN+rVV10", "program": "dft", "known_error": "On molecular and organic crystals with hydrogen in our tests, none with a Hubbard U, it put 14 formation energies 0.1 eV per atom below their measured enthalpies, and made volumes 5% too small, on average. Its competing phases and elements may have used any of our builds. Put on one zero, their energies agreed within 0.13 meV per atom in nine of ten, but about one magnetic run in fifty ended in another state."}, "notes": ["The values with spin–orbit coupling rest on a further run, with no atom moved. All the others leave it out.", "The hull is built from a list of measured and predicted phases of these elements, in the same method. Most of those were relaxed by a learned potential and then loosely by DFT, which in a few left the potential's cell as it was.", "The formation energy leaves out zero-point energy, which matters with so much hydrogen, and in our tests those of compounds rich in N–H bonds lay 0.06 to 0.19 eV per atom below their measured enthalpies.", "The cohesive energy is relative to free atoms, and not to free molecules.", "An organic compound can lie far above the hull and still keep, since its bonds change only over high barriers.", "The groups are judged by their atoms' distances, and leave out bonds to metals.", "A label such as C1 counts that element's sites, in the structure's order.", "The formation energy is relative to graphite, H₂ molecules, O₂ molecules, N₂ molecules and solid I₂.", "Our list of phases has no other structure of this formula, so none was compared.", "In a crystal of molecules, the gap in r²SCAN+rVV10 was typically 35 to 45% narrower than by G₀W₀ in our tests.", "With spin–orbit coupling a gap in r²SCAN+rVV10 is usually too narrow, so it needn't be nearer the real one than the gap without."], "structure": {"cell": {"a": 7.706, "b": 5.696, "c": 16.501, "beta": 108.71}, "sites": [["C", "4e", 0.0691, 0.1841, 0.3679], ["C", "4e", 0.1712, 0.5869, 0.4253], ["C", "4e", 0.2272, 0.1444, 0.8948], ["H", "4e", 0.0541, 0.6634, 0.3762], ["H", "4e", 0.1133, 0.5484, 0.0903], ["H", "4e", 0.1344, 0.5558, 0.4827], ["H", "4e", 0.1876, 0.0587, 0.767], ["H", "4e", 0.2851, 0.7109, 0.4407], ["H", "4e", 0.3378, 0.2267, 0.9462], ["H", "4e", 0.3524, 0.2615, 0.8072], ["H", "4e", 0.3927, -0.0203, 0.8335], ["O", "4e", 0.0022, 0.6498, 0.0707], ["O", "4e", 0.0172, 0.0932, 0.2974], ["N", "4e", 0.2937, 0.11, 0.8206], ["I", "4e", 0.4148, 0.114, 0.6306]], "relaxed_in": "r²SCAN+rVV10", "before_relaxation": {"source": "a measured one from the Crystallography Open Database", "space_group": "P2_1/c", "cell": {"a": 7.698, "b": 5.778, "c": 16.665, "beta": 108.14}, "sites": [["C", "4e", 0.0657, 0.187, 0.367], ["C", "4e", 0.1724, 0.5818, 0.4252], ["C", "4e", 0.2264, 0.1474, 0.8948], ["H", "4e", 0.0689, 0.6483, 0.3809], ["H", "4e", 0.095, 0.577, 0.087], ["H", "4e", 0.1371, 0.5558, 0.4761], ["H", "4e", 0.2144, 0.072, 0.7744], ["H", "4e", 0.2761, 0.6888, 0.438], ["H", "4e", 0.3251, 0.22, 0.942], ["H", "4e", 0.347, 0.239, 0.811], ["H", "4e", 0.386, 0.012, 0.834], ["O", "4e", 0.0054, 0.6529, 0.0717], ["O", "4e", 0.0137, 0.102, 0.2972], ["N", "4e", 0.296, 0.1123, 0.8214], ["I", "4e", 0.4179, 0.1148, 0.6319]]}}, "values": {"formation_energy_eV_per_atom": -0.512, "energy_above_hull_meV_per_atom": 115, "cohesive_energy_eV_per_atom": 4.1, "band_gap_eV": 4.18, "gap_is_direct": true, "least_direct_gap_eV": 4.18, "density_g_per_cm3": 2.1, "volume_Å3_per_atom": 11.43, "magnetic_order": "none", "formation_energy_with_spin_orbit_eV_per_atom": -0.51, "band_gap_with_spin_orbit_eV": 3.97, "least_direct_gap_with_spin_orbit_eV": 3.97, "covalent_groups_of_non_metals_per_formula_unit": {"C3H8NO2": 1}, "dimensions_of_bonding": 0, "is_polar": false, "nearest_neighbours_Å": {"H–O": 1.0, "H–N": 1.03, "C–H": 1.09, "C–O": 1.22, "H–I": 2.39}, "neighbours": {"C1": "2 O at 1.22 and 1.31 Å (126° apart) and 1 C at 1.51 Å", "C2": "3 H at 1.09 Å and 1 C at 1.52 Å", "C3": "1 H at 1.10 Å, 1 N at 1.49 Å and 2 C at 1.51 and 1.52 Å", "H1, H3, H5 and H6": "1 C at 1.09 to 1.10 Å", "H2": "1 O at 1.00 Å, facing 1 I at 2.39 Å (O–H···I 166°)", "H4": "1 N at 1.04 Å, facing 1 O at 1.81 Å (N–H···O 159°)", "H7 and H8": "1 N at 1.03 to 1.04 Å, facing 1 I at 2.52 to 2.67 Å (N–H···I 147 to 169°)", "O1": "1 H at 1.00 Å and 1 C at 1.31 Å", "O2": "1 C at 1.22 Å", "N": "3 H (1 at 1.03 and 2 at 1.04 Å) and 1 C at 1.49 Å", "I": "1 H at 2.39 Å"}, "lowest_mixture_of_other_formulas": [{"formula": "H2O", "space_group": "R-3", "share_of_atoms": 0.4, "formation_energy_eV_per_atom": -1.067, "structure_is_from": "the Materials Project"}, {"formula": "NH4I", "space_group": "P4/nmm", "share_of_atoms": 0.4, "formation_energy_eV_per_atom": -0.499, "structure_is_from": "the Materials Project"}, {"formula": "C", "share_of_atoms": 0.2}], "energy_above_that_mixture_meV_per_atom": 115}, "measured": ["Measured at 100 K: a = 7.698 Å, b = 5.778 Å, c = 16.665 Å and β = 108.14° (Lamberts and Englert, Acta Crystallographica E, 2012; COD 2235184). The relaxed volume is 2.6% smaller. In the measured cell, the relaxed fractional coordinates put every atom but H within 0.06 Å of its measured place, and every H within 0.22 Å. A measured place of H is often rough, above all where it was found with X-rays, which hardly see H and put it too near the atom that it is bonded to.", "Measured: volume 11.74 Å³/atom (100 K, diffraction)."], "notes_on_the_results": {"notes": ["DFT reaches this structure both by itself and after a learned potential has taken the relaxation's first steps. No distortion of lower symmetry was looked for, except any that an order of spins or orbitals brings, so the crystal may be unstable against one.", "The strongest bonds, judged by their lengths, form separate C₃H₈O₂N groups and single I atoms, and the shortest contact between those is H–O at 1.81 Å. That joins two of one kind of part, and not parts of different kinds. Between atoms other than H it is O–N at 2.81 Å.", "The relaxed crystal is itself among the listed phases, and the Materials Project or the COD lists a sample in its space group.", "No moments survive from a start with parallel spins.", "The band gap is direct, at the zone-boundary point k = (0.5, 0, 0). Here k is in the reciprocal axes of the conventional cell."]}, "run_times": {"relaxation_and_ground_state": ["The learned potential PET-MAD, first guess at the structure, which DFT may not use (60 atoms): 27 s on 4 vCPUs (AMD EPYC).", "r²SCAN+rVV10 single point, 3 runs (60 atoms): from 7 s (8 k-points) to 32 s (12 k-points, spin-polarised) on 16 vCPUs (Intel Xeon), summing to 65 s.", "r²SCAN+rVV10 relaxation, 3 runs (60 atoms): from 23 s (8 k-points, 10 steps) to 73 s (12 k-points, 12 steps) on 16 vCPUs (Intel Xeon), summing to 2.4 min.", "r²SCAN+rVV10 single point with band energies, 2 runs (60 atoms, 18 k-points): 19 s (bands at 41 k-points) and 28 s (bands at 28 k-points) on 16 vCPUs (Intel Xeon).", "r²SCAN+rVV10+SOC single point with band energies, 2 runs (60 atoms, 8 k-points): 27 s (with a search for the band edges over many further k-points) and 31 s (bands at 13 k-points) on 16 vCPUs (Intel Xeon).", "Together these used 85 vCPU-minutes."]}}